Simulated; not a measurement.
{"formula": "Ba5Mg18Si13", "space_group": "P-62m", "property": "Bader charges", "method": {"name": "r²SCAN, with Bader's analysis of the density", "program": "our DFT code", "known_error": "In our tests on over 100 crystals, our DFT code's and VASP's mean charges of an element differed by 0.01 e in the median, and by about 0.3 e at most, in perchlorates, where our DFT code's match a calculation with all the electrons."}, "notes": ["Sites are numbered by element in the order of the structure's list, and are given only where an element's atoms differ by 0.05 e or more.", "A Bader charge is not an oxidation state: in a salt it's usually smaller, and in an alloy it also counts how the atoms share the space.", "Our own script averages the atoms' charges, and gives any maximum of the density on a bond between two like atoms of a non-metal or metalloid to those atoms.", "Electrons between the atoms, as in an electride, count as an atom's unless the density has a maximum there."], "values": {"mean_charges_e": {"Ba": 1.18, "Mg": 1.52, "Si": -2.56}, "charges_of_unlike_sites_e": {"Si1": -0.64, "Si2": -2.99, "Si3": -1.98, "Si4": -2.94}, "mean_basin_volumes_Å3": {"Ba": 27.2, "Mg": 7.3, "Si": 42.4}}, "structure": {"cell": {"a": 14.515, "c": 4.489}, "sites": [["Ba", "2c", "1/3", "2/3", 0], ["Ba", "3g", 0.1802, 0, 0.5], ["Mg", "3f", 0.559, 0, 0], ["Mg", "3g", 0.7221, 0, 0.5], ["Mg", "6j", 0.1774, 0.8047, 0], ["Mg", "6k", 0.1218, 0.4837, 0.5], ["Si", "1a", 0, 0, 0], ["Si", "3f", 0.3717, 0, 0], ["Si", "3f", 0.8338, 0, 0], ["Si", "6k", 0.167, 0.6925, 0.5]], "relaxed_in": "r²SCAN", "starting_structure": "a calculated one from the Materials Project"}, "ground_state": {"method": "r²SCAN", "program": "our DFT code", "energy_above_hull_meV_per_atom": 3, "magnetic_order": "none"}, "run_times": {"this_property": ["Our DFT code, r²SCAN single point with Bader charges (36 atoms, 176 k-points): 27 s on 16 vCPUs (AMD EPYC)."]}}